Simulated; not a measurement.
{"formula": "CsGdS2", "space_group": "P6_3/mmc", "property": "altermagnetism and spin splitting", "method": {"name": "r²SCAN+rVV10", "program": "dft", "known_error": "Its classing of a given order agreed with a second analysis for all 137 antiferromagnets in our tests, so it is as sure as the calculated order and structure."}, "notes": ["These values belong to the calculated collinear order, which may well not be the real one, and another order would have others.", "The remaining notes are on the crystal's structure and ground state.", "The gap in r²SCAN+rVV10 is typically 20 to 30% too narrow, by our tests.", "r²SCAN+rVV10 can choose the wrong magnetic order, or give one to a crystal that really has none."], "values": {"is_altermagnet": false, "largest_spin_moment_within_a_sphere_μB": 6.97, "best_other_order_less_best_altermagnet_meV_per_magnetic_atom": -2.1}, "structure": {"cell": {"a": 4.104, "c": 16.028}, "sites": [["Cs", "2c", "1/3", "2/3", 0.25], ["Gd", "2a", 0, 0, 0], ["S", "4f", "1/3", "2/3", 0.5924]], "relaxed_in": "r²SCAN+rVV10", "starting_structure": "a measured one from the Crystallography Open Database"}, "ground_state": {"method": "r²SCAN+rVV10", "program": "dft", "energy_above_hull_meV_per_atom": 0, "magnetic_order": "antiferromagnetic"}, "notes_on_the_results": {"notes": ["In the calculated order, spins are opposed in 2/3 of the Gd–Gd pairs at 4.10 Å. The real crystal's pattern can be another.", "It isn't an altermagnet, since a translation takes one spin's atoms to the other's, which makes the two spins' bands the same at every k-point. Of the orders that were searched, the best altermagnet lies 2.1 meV per Gd higher. That compares the best order of each sort on the structure and k-points of the search's rougher runs, and so leaves out what each gains by relaxing."]}}